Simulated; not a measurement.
{"formula": "CeIrH3", "space_group": "Cmcm", "property": "Mössbauer parameters", "of": {"nucleus": "193Ir"}, "method": {"name": "r²SCAN", "program": "dft", "known_error": "These runs use the DFT code's usual PAW data, as the ground state did."}, "notes": ["The hyperfine field rests on the calculated magnetic order, leaves out its orbital and dipolar parts, which can be as large, and isn't given as a value. It has hardly been tested at this nucleus, and may be several times off.", "Spin–orbit coupling is left out, which can move the gradients at and beside Ce and Ir. In our tests it moved some heavy elements' by next to nothing, and Bi's in Bi₂Se₃ by over half.", "The gradients are those of the magnetic state, whose order, uneven filling of the orbitals or slight distortion can give a site a gradient or an asymmetry that the structure's symmetry forbids.", "The remaining notes are on the crystal's structure and ground state.", "r²SCAN leaves the 4f electron of trivalent Ce at the Fermi level, which can make an insulator a metal. A partly filled 4f shell has several states in r²SCAN, and a calculation can end in one that is up to 0.1 eV per atom above the lowest.", "r²SCAN can give a metal moments that are too large, or that the real one lacks, and can choose the wrong order."], "structure": {"cell": {"a": 3.982, "b": 11.788, "c": 4.776}, "sites": [["Ce", "4c", 0, 0.126, 0.25], ["Ir", "4c", 0, 0.4213, 0.25], ["H", "4c", 0, 0.9186, 0.25], ["H", "8f", 0, 0.3186, 0.0079]], "relaxed_in": "r²SCAN", "starting_structure": "a calculated one from the Alexandria database"}, "values": {"sites": {"Ir": {"isomer_shift_mm_per_s": 0.49, "quadrupole_splitting_mm_per_s": 3.06, "Vzz_1e21_V_per_m2": 19.8, "asymmetry": 0.08, "Vzz_axis": "along a", "contact_hyperfine_field_T": null}}}, "ground_state": {"method": "r²SCAN", "program": "dft", "energy_above_hull_meV_per_atom": 11, "magnetic_order": "ferromagnetic"}, "notes_on_the_results": {"notes": ["The parameters are for atoms at rest. Velocities are for the γ ray of 73 keV. The splitting has the sign of eQVzz, for the ground level's tabulated quadrupole moment Q of +751 mb (Stone, IAEA, INDC(NDS)-0833, 2021).", "At Ir the calculation gives a contact hyperfine field of −5.7 T, counted as positive along the crystal's net spin moment.", "By Löwdin's projections in the DFT code, Ir's d orbitals hold 7.95 electrons, and dxy + dx²−y² − (dxz + dyz)/2 − dz² is −0.15, with z along the axis of Vzz. These counts move charge from anions to cations, so they compare only between sites with like neighbours, and to about 0.03 electron. A positive imbalance makes Vzz more positive, but uneven p orbitals, which aren't counted, often outweigh it.", "The isomer shift is against Ir metal, from the density at the nucleus by a straight line that is fitted to the measured shifts of 7 sites. So few sites make the known error itself unsure, and five of them are complex ions, which we calculated in salts of our own choice."]}, "run_times": {"this_property": ["r²SCAN single point with electric field gradients (10 atoms, 3,600 k-points, spin-polarised): 2.1 min on 16 vCPUs (Intel Xeon).", "r²SCAN single point with electric field gradients on a coarser k-mesh as a check (10 atoms, 1,728 k-points, spin-polarised): 2.7 min on 4 vCPUs (Intel Xeon).", "r²SCAN single point (10 atoms, 756 k-points, spin-polarised): 20 s on 16 vCPUs (AMD EPYC).", "Together these used 50 vCPU-minutes."]}}